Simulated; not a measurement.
{"formula": "La2Ir2Si", "space_group": "C2/c", "property": "band gap", "method": {"name": "HSE06, without phonons or spin–orbit coupling", "program": "dft", "known_error": "In our tests HSE06 closed several narrow gaps, of up to 0.3 eV, and an optical one of 0.75 eV. A zero can also be false where the real crystal has a lower symmetry."}, "structure": {"cell": {"a": 9.921, "b": 5.814, "c": 7.757, "beta": 103.7}, "sites": [["La", "8f", 0.1515, 0.1359, 0.1487], ["Ir", "8f", 0.1245, 0.3642, 0.5092], ["Si", "4e", 0, 0.598, 0.25]], "relaxed_in": "r²SCAN", "starting_structure": "a calculated one from the Alexandria database"}, "values": {"band_gap_eV": 0.0, "band_gap_with_spin_orbit_eV": null}, "ground_state": {"method": "r²SCAN", "program": "dft", "energy_above_hull_meV_per_atom": 56, "band_gap_eV": 0.0, "band_gap_with_spin_orbit_eV": 0.0, "magnetic_order": "none"}, "notes_on_the_results": {"notes": ["HSE06 with spin–orbit coupling wasn't run, since so plain a metal would have no gap with it either."]}, "run_times": {"this_property": ["HSE06 single point with band energies (10 atoms, 75 k-points, bands at 13 k-points): 37 s on 16 vCPUs (Intel Xeon)."]}}